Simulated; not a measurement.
{"formula": "Cs2AgBiBr6", "space_group": "Fm-3m", "property": "relaxed structure and ground state", "method": {"name": "PBE", "program": "dft", "in_general": "The crystal is relaxed with density functional theory in a plane-wave PAW code, using PBE, a GGA functional, with spin. DFT starts from a learned potential's guess (PET-MAD or PET-OMat) where that lies near the starting structure, and from the starting structure too where the guess goes far. A few collinear magnetic orders are tried wherever a moment survives, and the relaxation keeps the starting symmetry unless such an order lowers it. All this is at 0 K, for perfectly ordered crystals, without zero-point energy, spin–orbit coupling, a Hubbard U or long-range dispersion forces.", "caveats": ["Spin–orbit coupling, which is left out, may narrow or close this gap. In our tests on 266 insulators with bismuth, pooled over methods from PBE and r²SCAN to hybrids and G₀W₀, it took 0.45 eV off the gap in the median, and up to 1.7."]}, "values": {"volume_Å3_per_atom": 37.81, "density_g_per_cm3": 4.66, "formation_energy_eV_per_atom": -1.146, "band_gap_eV": 1.33, "least_direct_gap_eV": 2.29, "magnetic_order": "none"}, "structure": {"cell": {"a": 11.478}, "sites": [["Cs", "8c", 0.25, 0.25, 0.25], ["Ag", "4a", 0, 0, 0], ["Bi", "4b", 0.5, 0.5, 0.5], ["Br", "24e", 0.2487, 0, 0]], "relaxed_in": "PBE", "starting_structure": "a calculated one from the Materials Project", "before_relaxation": {"space_group": "Fm-3m", "cell": {"a": 11.488}, "sites": [["Cs", "8c", 0.25, 0.25, 0.25], ["Ag", "4a", 0, 0, 0], ["Bi", "4b", 0.5, 0.5, 0.5], ["Br", "24e", 0.2492, 0, 0]]}}, "notes_on_the_results": {"notes": ["Relaxed Cs₂AgBiBr₆: space group Fm-3m, 10 atoms in the primitive cell, 37.81 Å³ per atom, 4.66 g/cm³", "Neighbours: Cs has 12 Br at 4.06 Å [CsBr₁₂ cuboctahedron]. Ag has 6 Br at 2.85 Å [AgBr₆ octahedron]. Bi has 6 Br at 2.88 Å [BiBr₆ octahedron]. Br has 1 Ag at 2.85 Å, 1 Bi at 2.88 Å (Ag–Br–Bi 180°) and 4 Cs at 4.06 Å.", "Formation energy: −1.146 eV per atom, from bcc Cs (space group Im-3m), fcc Ag (space group Fm-3m), rhombohedral Bi (space group R-3m) and solid Br₂ (space group Cmce).", "Magnetism: no moments survive from a start with parallel spins.", "Band gap (PBE): 1.33 eV, indirect, from X to L. The least direct gap is 2.29 eV, at a point near k = (0.66, 0.53, 0.29). Spin–orbit coupling, which is left out, may narrow or close this gap. In our tests on 266 insulators with bismuth, pooled over methods from PBE and r²SCAN to hybrids and G₀W₀, it took 0.45 eV off the gap in the median, and up to 1.7. Here k is in the reciprocal axes of the conventional cell."]}, "run_times": {"this_calculation": ["PBE single point (10 atoms, 3×3×3 k-mesh, spin-polarised): 4 s on 4 vCPUs (AMD EPYC).", "PBE relaxation, 2 runs (10 atoms): 6 s (5×5×5 k-mesh, 2 steps) and 11 s (3×3×3 k-mesh, 5 steps) on 4 vCPUs (AMD EPYC).", "PBE single point with band energies, 3 runs (10 atoms, 3×3×3 k-mesh): from 7 s (bands at 31 k-points) to 10 s (bands at 22 k-points) on 4 vCPUs, summing to 24 s.", "Together these used 3.0 vCPU-minutes."]}}